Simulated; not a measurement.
{"formula": "RbTlHgBr4", "space_group": "P2_1/m", "property": "orbital make-up of the electronic states", "method": {"name": "r²SCAN+rVV10, with Löwdin's projections of the states", "program": "our DFT code", "known_error": "In our tests on 61 crystals, our DFT code and VASP agreed within 0.05 eV on a centre and 1 point on a share nine times in ten, but another choice of orbitals often changes a share by 10 to 60% of itself, and typically moves a centre by 0.1 eV, or by 0.3 for an early metal's d and 0.7 for a metal's p."}, "notes": ["Our DFT code projects the states on free atoms' orbitals, made orthogonal by Löwdin's method, and our own script averages over energy, so counts and shares are approximate.", "A shell's centre is the mean energy of the middle 80% of its filled states, over all its element's atoms, and its marks are the means around their 10% and 90% points. Its count includes its share of the bonds, so a formally empty shell has one too.", "Energies are from the valence-band top, and states are counted down to −17 eV. A shell may have gaps between its marks, so its centre is a mean and needn't be a level. Weight in a distant band can pull a mark far out, and the centre too.", "The shares of the highest filled and the lowest empty state are means over any states that are degenerate with them. Those within 0.3 eV can differ, since a flatter band nearby can outweigh that state.", "These states are calculated without spin–orbit coupling, which would split Br 4p, Hg 5d, Rb 4p and Tl 6p.", "The remaining notes are on the crystal's structure and ground state.", "Without spin–orbit coupling, the gap in r²SCAN+rVV10 of a halide of Tl or Pb is typically about 10% too narrow."], "caution": "Some of these results are doubtful; see the notes after them.", "structure": {"cell": {"a": 7.592, "b": 7.435, "c": 9.1, "beta": 108.61}, "sites": [["Rb", "2e", 0.221, 0.25, 0.055], ["Tl", "2e", 0.2506, 0.25, 0.5664], ["Hg", "2e", 0.7645, 0.25, 0.2104], ["Br", "2e", 0.5728, 0.25, 0.3993], ["Br", "2e", 0.5931, 0.25, 0.9098], ["Br", "4f", -0.0186, 0.0117, 0.7256]], "relaxed_in": "r²SCAN+rVV10", "starting_structure": "a calculated one from the Alexandria database"}, "values": {"filled_shells": {"Rb 4p": {"electrons_per_atom": 6.0, "centre_eV": -9.36, "lower_mark_eV": -9.4, "upper_mark_eV": -9.3}, "Tl 6s": {"electrons_per_atom": 2.0, "centre_eV": -3.21, "lower_mark_eV": -4.5, "upper_mark_eV": -0.2}, "Tl 6p": {"electrons_per_atom": 0.8, "centre_eV": null, "lower_mark_eV": null, "upper_mark_eV": -1.0}, "Hg 5d": {"electrons_per_atom": 10.0, "centre_eV": -5.64, "lower_mark_eV": -5.8, "upper_mark_eV": -4.2}, "Br 4p": {"electrons_per_atom": 5.5, "centre_eV": -1.24, "lower_mark_eV": -3.4, "upper_mark_eV": -0.4}}, "shares_within_0.3_eV_of_the_valence_band_top_percent": {"Br 4p": 82, "Tl 6s": 12, "Hg 5d": 4, "the rest": 2}, "shares_within_0.3_eV_of_the_conduction_band_bottom_percent": {"Br 4p": 34, "Tl 6p": 13, "Tl 6s": 1, "the rest": 52}, "shares_of_the_highest_filled_state_percent": {"Br 4p": 93, "Hg 5d": 5, "the rest": 1}, "shares_of_the_lowest_empty_state_percent": {"Br 4p": 29, "Tl 6p": 15, "Tl 6s": 3, "the rest": 53}}, "ground_state": {"method": "r²SCAN+rVV10", "program": "our DFT code", "energy_above_hull_meV_per_atom": 33, "magnetic_order": "none"}, "notes_on_the_results": {"notes": ["Part of Tl 6p lies far down, among the s bands, which pull its lower mark down to −13.8 eV, and can pull its centre too, which comes out at −4.06 eV, so neither is given as a value.", "The highest energy at which Rb 4p holds most of the states is −9.28 eV, and the next band begins 3.45 eV above that.", "The rest of the states lies in shells that aren't named, such as most elements' outer s, or in no orbital, as between the atoms. At the conduction-band bottom it is so large that the named shells are a poor description. Most metals' empty p shells aren't projected on, so their neighbours' counts and shares take in part of that weight."]}, "run_times": {"this_property": ["Our DFT code, r²SCAN+rVV10 single point with density of states (14 atoms, 48 k-points, 448-point k-mesh for the density of states): 66 s on 16 vCPUs (Intel Xeon)."]}}